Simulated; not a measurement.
{"property": "segregation of a dopant, solute or vacancy to a planar fault", "host": "Ir", "host_structure": "fcc", "fault": "intrinsic stacking fault on (1 1 1)", "guest": "Al on a site of Ir", "series": ["Guests on sites of Ir at the intrinsic stacking fault on (1 1 1) in fcc Ir"], "definition": "A segregation energy is that of the cell with the guest at a site, less that with it at the reference, 12.2 Å from the fault's middle. A negative one means that the fault binds the guest.", "method": "r²SCAN, with plane waves and PAW, in a fixed periodic cell of 132 sites, in which the faults lie 24 Å apart and the guest 9.4 Å from its images. The learned potential PET-MAD, which knows no charge, relaxed 15 starts, with the guest or its neighbours pushed off each site. r²SCAN relaxed every atom, from each ideal site, keeping each start's symmetry. The plane waves faded out smoothly about a cutoff of 570 eV, with Gaussian smearing of 0.2 eV, and energies are taken to zero width. It was relaxed on 4×4×1 k-points, and its energy is on 7×7×2. The DFT code's search for lower electronic states ran on each final structure, on the coarser mesh, and included magnetic ones. PBEsol and RPBE repeated the main sites as single points on r²SCAN's structures, at 330 and 330 eV. The structures were scaled by 0.996 for PBEsol and 1.011 for RPBE, which brings the pure host to that functional's own volume. There is no spin–orbit coupling, and no vibration or temperature. Neighbours are listed out to 3.32 Å, or to 1.22 times the nearest one's distance if that is more.", "known_errors": "No segregation energy has been checked directly. The changes that they imply in an intrinsic fault's energy missed their check against four measured alloys of Cu and Ag, with 5 to 10% of solute: all fell, as measured, but the median error was 75% (8 mJ/m²), and the three of Cu fell too far. Wider or longer cells, or denser k-meshes, moved the energies of ten substitutional solutes in nonmagnetic elemental metals by 0.005 eV (5%) on average, and at most by 0.02. Larger cells weren't tried in compounds. A search with three times the starts and no symmetry changed one of 13 cases drawn at random, none of them an interstitial, by over 0.01 eV. That was Ni in TiN, by 0.06, which can leave its site in several directions. A metal's expansion is an estimate, corrected by the finer mesh's stress and a guessed stiffness, and can differ by 0.05 Å from its relaxed structure's.", "segregation_energy_on_the_site_nearest_the_fault's_middle_eV": {"r2SCAN": -0.316, "PBEsol": -0.299, "RPBE": -0.275}, "agreement": "The methods agree on the sign. They span 0.041, or 14% of their mean size.", "sites": [{"height_ang": -1.12, "segregation_energy_eV": {"r2SCAN": -0.316, "PBEsol": -0.299, "RPBE": -0.275}, "r2SCAN": {"without_the_guest": {"stacking": "hexagonal", "neighbours_ang": "9 Ir at 2.718, 3 Ir at 2.741", "bader_charge_e": -0.02}, "neighbours_ang": "3 Ir at 2.697, 6 Ir at 2.710, 3 Ir at 2.723", "move_off_the_site_ang": 0.03, "bader_charge_e": 2.32, "segregation_on_the_coarser_mesh_eV": -0.337}}, {"height_ang": -3.34, "segregation_energy_eV": {"r2SCAN": -0.157, "PBEsol": -0.128, "RPBE": -0.125}, "r2SCAN": {"without_the_guest": {"stacking": "cubic", "neighbours_ang": "6 Ir at 2.715, 6 Ir at 2.719", "bader_charge_e": 0.02}, "neighbours_ang": "9 Ir at 2.698, 3 Ir at 2.720", "move_off_the_site_ang": 0.01, "bader_charge_e": 2.33, "segregation_on_the_coarser_mesh_eV": -0.136}}, {"height_ang": -5.55, "segregation_energy_eV": {"r2SCAN": 0.028}, "r2SCAN": {"without_the_guest": {"stacking": "cubic", "neighbours_ang": "3 Ir at 2.713, 9 Ir at 2.720", "bader_charge_e": 0.0}, "neighbours_ang": "6 Ir at 2.704, 6 Ir at 2.711", "move_off_the_site_ang": 0.01, "bader_charge_e": 2.32, "segregation_on_the_coarser_mesh_eV": 0.056}}, {"height_ang": -10.0, "segregation_energy_eV": {"r2SCAN": -0.013}, "r2SCAN": {"without_the_guest": {"stacking": "cubic", "neighbours_ang": "12 Ir at 2.719", "bader_charge_e": 0.0}, "neighbours_ang": "6 Ir at 2.703, 6 Ir at 2.713", "move_off_the_site_ang": 0.0, "bader_charge_e": 2.32, "segregation_on_the_coarser_mesh_eV": -0.007}}, {"height_ang": -12.22, "role": "the reference", "stands_at_eV": 0.0, "r2SCAN": {"without_the_guest": {"stacking": "cubic", "neighbours_ang": "12 Ir at 2.719", "bader_charge_e": 0.0}, "neighbours_ang": "6 Ir at 2.703, 6 Ir at 2.712", "move_off_the_site_ang": 0.0, "bader_charge_e": 2.32}}], "change_in_the_fault's_energy_for_each_percent_of_those_sites_mJ_per_m2": {"about": "It's an estimate for dilute guests spread at random, with no segregation. One part sums the energies on the 6 atomic planes of Ir nearest the fault, and is uncertain by about 2.0, from the reference alone. The other is from the clean fault's energies in the DFT code under biaxial strains of ±2%, as each per cent changes the lattice by −0.016%, taken as alike along all axes.", "r2SCAN": -21.9, "its_parts": {"from_the_sites": -22.2, "from_the_lattice": 0.3}}, "relaxation_volume_at_the_reference_from_the_cell's_pressure_r2SCAN_ang3": -0.7, "clean_fault_r2SCAN": {"energy_mJ_per_m2": 437, "expansion_along_the_normal_ang": 0.01, "volume_for_each_site_ang3": 14.22}, "perfect_crystal_r2SCAN": {"space_group": "Fm-3m (225)", "unstrained_cell_to_which_the_indices_refer": {"a_ang": 3.845, "b_ang": 3.845, "c_ang": 3.845, "alpha": 90.0, "beta": 90.0, "gamma": 90.0}, "bulk_modulus_at_fixed_shape_and_sites_GPa": 377}, "structures_r2SCAN": {"about": "The atoms are those nearest the guest, in Å from it, with z along the fault's normal.", "cell_ang": [[8.157, -4.709, 0.0], [0.0, 9.419, 0.0], [0.0, 0.0, 24.431]], "at_a_height_of_-1.12_ang": ["Al 0.000 0.000 0.000", "Ir 1.367 0.789 2.187", "Ir 0.000 -1.578 2.187", "Ir -1.367 0.789 2.187", "Ir 1.347 2.352 -0.032", "Ir 2.710 -0.010 -0.032", "Ir -1.363 -2.342 -0.032", "Ir 1.363 -2.342 -0.032", "Ir -2.710 -0.010 -0.032", "Ir -1.347 2.352 -0.032", "Ir 1.353 0.781 -2.230", "Ir 0.000 -1.562 -2.230", "Ir -1.353 0.781 -2.230", "Ir -2.716 -1.568 2.210", "Ir 2.716 -1.568 2.210", "Ir 0.000 3.136 2.210", "Ir -2.710 -1.565 -2.241", "Ir 2.710 -1.565 -2.241", "Ir 0.000 3.130 -2.241", "Ir 0.000 0.000 4.403", "Ir 2.716 3.137 2.211", "Ir 4.075 0.784 2.211", "Ir -1.359 -3.921 2.211", "Ir 1.359 -3.921 2.211", "Ir -4.075 0.784 2.211", "Ir -2.716 3.137 2.211", "Ir -4.078 -2.355 -0.031", "Ir 0.000 4.709 -0.031", "Ir 4.078 -2.355 -0.031", "Ir 2.721 3.135 -2.241"], "at_the_reference": ["Al 0.000 0.000 0.000", "Ir 1.352 2.341 0.000", "Ir 2.703 0.000 0.000", "Ir -1.352 -2.341 0.000", "Ir 1.352 -2.341 0.000", "Ir -2.703 0.000 0.000", "Ir -1.352 2.341 0.000", "Ir 1.354 0.782 -2.216", "Ir -1.354 -0.782 2.216", "Ir 1.354 -0.782 2.216", "Ir 0.000 -1.564 -2.216", "Ir 0.000 1.564 2.216", "Ir -1.354 0.782 -2.216", "Ir 2.714 1.567 2.212", "Ir -2.714 -1.567 -2.212", "Ir 0.000 -3.133 2.212", "Ir 2.714 -1.567 -2.212", "Ir -2.714 1.567 2.212", "Ir 0.000 3.133 -2.212", "Ir 1.358 0.784 4.438", "Ir -1.358 -0.784 -4.438", "Ir 0.000 -1.568 4.438", "Ir 1.358 -0.784 -4.438", "Ir -1.358 0.784 4.438", "Ir 0.000 1.568 -4.438", "Ir -4.078 -0.789 2.217", "Ir 2.723 3.137 -2.217", "Ir -2.723 -3.137 2.217", "Ir 4.078 0.789 -2.217", "Ir -1.355 -3.926 -2.217"]}, "run_times": ["r²SCAN relaxation of the perfect crystal, in the DFT code (1 atoms): 14 s on 8 vCPUs (AMD EPYC).", "r²SCAN relaxation of a fault, with single points of it and of the perfect crystal, in the DFT code, in which at least one calculation stopped for want of memory (11 atoms): 489 s on 16 vCPUs (AMD EPYC).", "a search of a guest's sites and forms on the learned potential PET-MAD (132 atoms): 107 s on 16 vCPUs (AMD EPYC).", "r²SCAN runs of the wide cell without a guest, in the DFT code, 2 runs (132 atoms): 143 to 470 s each on 16 vCPUs (AMD EPYC).", "r²SCAN relaxation and single point of a guest at one site, in the DFT code, 5 runs (132 atoms): 1,563 to 3,365 s each on 16 vCPUs (AMD EPYC).", "PBEsol search for the perfect crystal's volume, in the DFT code (1 atoms): 5 s on 8 vCPUs (AMD EPYC).", "PBEsol single points on r²SCAN's structures, in the DFT code, 3 runs (132 atoms): 286 to 934 s each on 16 vCPUs (AMD EPYC).", "RPBE search for the perfect crystal's volume, in the DFT code (1 atoms): 4 s on 8 vCPUs (AMD EPYC).", "RPBE single points on r²SCAN's structures, in the DFT code, 3 runs (132 atoms): 355 to 886 s each on 16 vCPUs (AMD EPYC)."]}